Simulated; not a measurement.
{"formula": "MnCoB2", "space_group": "Amm2", "property": "magnetocrystalline anisotropy and orbital moments", "method": {"name": "r²SCAN with spin–orbit coupling, in the projected form, by second variation, summed by tetrahedra", "program": "dft", "known_error": "On 20 ferromagnetic metals in our tests, given their measured structures and orders, it had the measured easy direction for 16 and the anisotropy constant within a factor of two for 10, but another order can reverse its sign. r²SCAN has no unique form for spins that can tilt. On 60 random magnets with small cells, in the DFT code but with smearing, older PAW data and coarser k-meshes, the spin–orbit part in its multicollinear form, which we trust less, differed from the projected form's by a median of 21%, and had the other sign for 6. In the projected form, second variation came within 10% of self-consistent runs for 56 of the 58 of those that had both."}, "notes": ["The anisotropy field is 2K/M, the magnetic hardness is √(K/μ₀M²), and the bound on the energy product is for a coercivity as large as that field.", "The anisotropy is for 0 K, and includes the dipolar energy. We haven't tested the orbital moments against measurements.", "An element's sites are numbered as they come in the structure.", "The remaining notes are on the crystal's structure and ground state.", "r²SCAN puts the magnetic metals Cr, Fe and Co too low in energy beside many of their compounds, so one that has been made can seem unstable, most of all where that element is among its competing phases.", "r²SCAN can give a metal moments that are too large, or that the real one lacks, and can choose the wrong order."], "structure": {"cell": {"a": 2.89, "b": 3.05, "c": 7.488}, "sites": [["Mn", "2a", 0, 0, 0], ["Co", "2b", 0.5, 0, 0.2896], ["B", "2a", 0, 0, 0.7131], ["B", "2b", 0.5, 0, 0.5789]], "relaxed_in": "r²SCAN", "starting_structure": "a calculated one from the Alexandria database"}, "values": {"anisotropy_constant_MJ_per_m3": 0.66, "anisotropy_energy_meV_per_magnetic_atom": 0.068, "easy_axis": "a", "hard_axis": "b", "direction_is_clear_of_the_k_point_error": true, "anisotropy_field_T": 1.3, "magnetic_hardness_parameter": 0.73, "bound_on_the_energy_product_kJ_per_m3": 311, "spin_magnetisation_T": 1.25, "orbital_moments_μB": {"spins along a": {"Mn": 0.009, "Co": 0.026}, "spins along c": {"Mn": 0.01, "Co": 0.035}}}, "measured": ["Measured on Co0.5Mn0.5B (alloy, Pnma): saturation moment per atom 0.4245 μB (VSM)."], "ground_state": {"method": "r²SCAN", "program": "dft", "energy_above_hull_meV_per_atom": 64, "magnetic_order": "ferromagnetic"}, "notes_on_the_results": {"notes": ["Spin–orbit coupling is added to the collinear state by second variation. In r²SCAN the spin moments within atomic spheres are Mn 2.57, Co 1.07, B1 −0.06, B2 −0.09 μB. The magnetic atoms are taken to be those of Mn and Co.", "The easiest direction is a. Spins along c cost 0.068 meV per magnetic atom more, and along b, the hardest, 0.112. The barrier between the first two is K = 0.66 MJ/m³, to within about 0.06 from the k-points and how they are summed.", "In meV per magnetic atom, the energy along c less that along a is made of +0.061 from spin–orbit coupling in second variation with smearing, +0.002 from removing the smearing and +0.005 from the dipolar fields between the atoms (without a sample's shape). Half the change in each element's spin–orbit energy is Mn +0.010, Co +0.050, B +0.000. That splits what two elements cause together equally between them, and would add up to the first part if second order were exact.", "Orbital moments are means over a site's atoms, projected on orthogonalised (Löwdin) atomic orbitals, in second variation, and positive where parallel to the atom's spin.", "The dipolar part is summed over the spin density of the run without spin–orbit coupling. It leaves out each atom's field on itself, taking an atom to be all the points that lie nearest to it. With touching spheres as the atoms, it would be +0.006 meV per magnetic atom, in place of +0.005.", "In its projected form, r²SCAN sees the spin density only along the direction that is being tested, so a tilt of the spins away from that direction has no exchange field.", "The finest k-mesh has 34,992 points. The directions' energies are summed on it by tetrahedra, which have no smearing but converge more slowly with the k-mesh. The density, the spin and orbital moments and the elements' shares have a Gaussian smearing of 0.1 eV. The PAW data and the cutoff, of 561 eV, are the defaults of the DFT code.", "The remaining notes are on the crystal's structure and ground state.", "Another structure of this formula, one from OQMD in space group Pmn2_1, lies 21 meV per atom below the crystal."]}, "run_times": {"this_property": ["r²SCAN single point (4 atoms, 1,296 k-points, spin-polarised): 22 s on 4 vCPUs (Intel Xeon).", "NumPy and SciPy, dipolar sum over the spin density: 1 s on 4 vCPUs (Intel Xeon).", "r²SCAN single point with force-theorem magnetic anisotropy, continued from the converged state, 2 runs (4 atoms, 1,296 k-points, spin-polarised): 2.2 min (10,368-point k-mesh for the non-self-consistent bands) and 5.2 min (34,992-point k-mesh for the non-self-consistent bands) on 4 vCPUs (Intel Xeon).", "Together these used 31 vCPU-minutes."]}}